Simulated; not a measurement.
{"formula": "Ta2Nb5", "space_group": "R-3m", "property": "electric field gradients and quadrupole couplings", "method": {"name": "r²SCAN", "program": "dft", "known_error": "In our tests on 74 crystals, 83 quadrupole couplings of various elements lay typically 10% from the measured ones, and within 25% four times in five, though small ones can be far off."}, "notes": ["The gradients are for atoms at rest. Vzz is the tensor's principal value of largest size. A coupling is the size of eQVzz/h, for the isotope's tabulated quadrupole moment Q (Stone, IAEA, INDC(NDS)-0833, 2021). A site's number counts its element's sites in the structure's order.", "Spin–orbit coupling is left out, which can move the gradients at and beside Ta. In our tests it moved some heavy elements' by next to nothing, and Bi's in Bi₂Se₃ by over half."], "caution": "Some of these results are doubtful; see the notes after them.", "structure": {"cell": {"a": 4.668, "c": 20.055}, "sites": [["Ta", "6c", 0, 0, 0.1426], ["Nb", "3a", 0, 0, 0], ["Nb", "6c", 0, 0, 0.2848], ["Nb", "6c", 0, 0, 0.4292]], "relaxed_in": "r²SCAN", "starting_structure": "a calculated one from the Alexandria database"}, "values": {"sites": {"Ta": {"Vzz_1e21_V_per_m2": 2.59, "asymmetry": 0.0, "isotope": "181Ta", "quadrupole_coupling_size_MHz": 199, "highest_NQR_line_MHz": 42.6}, "Nb1": {"Vzz_1e21_V_per_m2": -2.23, "asymmetry": 0.0, "Vzz_axis": "along c (towards a neighbouring Ta)", "isotope": "93Nb", "quadrupole_coupling_size_MHz": 17.2, "highest_NQR_line_MHz": 2.87}, "Nb2": {"Vzz_1e21_V_per_m2": -1.3, "asymmetry": 0.0, "Vzz_axis": "along c (along its bonds to Nb and Ta)", "isotope": "93Nb", "quadrupole_coupling_size_MHz": 10.0, "highest_NQR_line_MHz": 1.67}, "Nb3": {"Vzz_1e21_V_per_m2": 0.74, "asymmetry": 0.0, "Vzz_axis": "along c (towards a neighbouring Nb)", "isotope": "93Nb", "quadrupole_coupling_size_MHz": 5.71, "highest_NQR_line_MHz": 0.952}}}, "ground_state": {"method": "r²SCAN", "program": "dft", "energy_above_hull_meV_per_atom": 4, "magnetic_order": "none"}, "notes_on_the_results": {"notes": ["By Löwdin's projections, Nb1's d orbitals hold 4.38 electrons, and dxy + dx²−y² − (dxz + dyz)/2 − dz² is −0.04, with z along the axis of Vzz; Nb2's d orbitals hold 4.36 electrons, and dxy + dx²−y² − (dxz + dyz)/2 − dz² is −0.01, with z along the axis of Vzz; Nb3's d orbitals hold 4.37 electrons, and dxy + dx²−y² − (dxz + dyz)/2 − dz² is +0.02, with z along the axis of Vzz. These counts move charge from anions to cations, so they compare only between sites with like neighbours, and to about 0.03 electron. A positive imbalance makes Vzz more positive, but uneven p orbitals, which aren't counted, often outweigh it.", "At Ta, a coarser mesh of k-points may change the gradient by up to a quarter, or by 0.04 × 10²¹ V/m² where it is small."]}, "run_times": {"this_property": ["r²SCAN single point with electric field gradients (7 atoms, 3,136 k-points): 10 s on 16 vCPUs (AMD EPYC).", "r²SCAN single point with electric field gradients (7 atoms, 1,568 k-points): 20 s on 4 vCPUs (AMD EPYC).", "r²SCAN single point (7 atoms, 864 k-points): 21 s on 4 vCPUs (AMD EPYC).", "Together these used 5.4 vCPU-minutes."]}}